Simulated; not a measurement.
{"formula": "CdS", "space_group": "F-43m", "property": "point defect", "of": {"defect": "interstitial Cd"}, "method": {"name": "r²SCAN supercell at one k-point, searched from several starting structures in PBEsol, corrected for its size, and set against HSE06's band edges, with the energies of the states that are stable or nearly so from a larger supercell of 128 atoms", "program": "VASP 6.6.1, with our DFT code for the band edges and the permittivity, and pydefect 0.10.1 for the correction", "known_error": "This sort of defect wasn't checked systematically, but donors' levels deeper than 0.1 eV were 0.4 eV from measured ones on average, and anion vacancies' 0.6 eV; formation energies were 0.5 eV off for Schottky and Frenkel pairs, nearly all in halides, and a like calculation of neutral oxygen vacancies was 0.8 eV off; those tests had no larger supercell."}, "notes": ["Charges from +2 to 0 were calculated, in a supercell of 54 atoms whose images lie 12.5 Å apart. There, at one mean-value k-point, away from Γ, VASP relaxed eight defect structures with PBEsol, and then, with r²SCAN, the best at each charge that the defect held. A relaxation stops, often at its first step in the second functional, once it is predicted to gain under 4 meV more in the first or 8 meV in the second, and that gain is counted. One that runs out of steps may have up to 50 meV left. The size correction (after Kumagai and Oba) uses a static permittivity of 9.1.", "Only the nearest neighbours are listed, so longer bonds may be left out.", "The remaining notes are on the crystal's structure and ground state.", "The gap in r²SCAN is typically 20 to 30% too narrow, by our tests."], "caution": "Some of these results are doubtful; see the notes after them.", "structure": {"cell": {"a": 5.878}, "sites": [["Cd", "4a", 0, 0, 0], ["S", "4c", 0.25, 0.25, 0.25]], "relaxed_in": "r²SCAN", "starting_structure": "a measured one from the Crystallography Open Database"}, "values": {"host_band_gap_eV": 2.11, "stable_charges": [2, 1, 0], "further_charges_may_be_stable": true, "transition_levels": [{"charges": "+2/+1", "above_valence_band_eV": 2.0, "below_conduction_band_eV": 0.11, "kind": "shallow donor"}, {"charges": "+1/0", "above_valence_band_eV": 2.08, "below_conduction_band_eV": 0.03, "kind": "shallow donor"}], "formation_energy_with_fermi_level_at_valence_band_top_eV": {"+2": -1.51, "+1": 0.49, "0": 2.57}, "formation_energy_with_fermi_level_in_mid_gap_eV": 0.6, "growth_for_these_energies": {"favours_the_defect": "most", "chemical_potentials_from_elements_at_0_K_eV": {"Cd": 0.0}, "in_equilibrium_with": ["elemental Cd"]}, "opposite_growth": {"chemical_potentials_from_elements_at_0_K_eV": {"Cd": -1.61}, "in_equilibrium_with": ["elemental S"], "adds_to_formation_energy_eV": 1.61}}, "ground_state": {"method": "r²SCAN", "program": "our DFT code", "energy_above_hull_meV_per_atom": 0, "magnetic_order": "none"}, "notes_on_the_results": {"notes": ["Aligned by the mean electrostatic potential, HSE06's valence-band top lies 0.38 eV below r²SCAN's, and its conduction-band bottom 0.20 eV above r²SCAN's, whose gap is 1.53 eV with the supercell's settings. Unless it is said below, a deep level stays put while those edges move, so its depth changes by that edge's shift.", "With r²SCAN, VASP also relaxed the states that are stable or nearly so in a larger supercell, of 128 atoms whose images lie 16.6 Å apart, and corrected them likewise. That changed their energies by −0.05 eV at +2, −0.07 eV at +1 and −0.14 eV at 0. The results include those changes, while the structures and any other state's energy are the first cell's. Counting from the valence-band top, the first cell alone gave (+2/+1) shallow, about 0.11 eV from the conduction-band bottom by a hydrogen-like model; (+1/0) shallow, about 0.027 eV from the conduction-band bottom by a hydrogen-like model.", "The level (+2/+1) is shallow: no deeper state of its electron was found by a search that began in PBEsol, and a hydrogen-like model with a calculated band mass of 0.17 free-electron masses binds it by roughly 0.11 eV. The level (+1/0) is shallow: no deeper state of its electron was found by a search that began in PBEsol, and a hydrogen-like model with a calculated band mass of 0.17 free-electron masses binds it by roughly 0.027 eV.", "At a charge of +2, it has 4 S at 2.54 Å.", "At a charge of 0 it or the atoms near it can rearrange, but the best such structure that was found misses being stable by 0.20 eV where it comes nearest: it has 4 Cd at 2.77 Å and 6 S at 2.83 to 3.15 Å.", "No run was made at a negative charge, since the search stops where PBEsol shows no level of the defect's own for more electrons, so such a state isn't ruled out.", "With the Fermi level less than 0.76 eV above the valence-band top its energy is below zero, so it would form until it had pushed the Fermi level back.", "Another form of this crystal is 3 meV per atom lower, so this one may be unstable to a distortion that this supercell can't hold."]}, "run_times": {"this_property": ["Our DFT code, r²SCAN single point (2 atoms, 6×6×6 k-mesh): 3 s on 4 vCPUs (AMD EPYC).", "Our DFT code, HSE06 single point (2 atoms, 6×6×6 k-mesh): 4 s on 16 vCPUs (AMD EPYC).", "Our DFT code, r²SCAN single point with band energies (2 atoms, 7×7×7 k-mesh, bands at 4 k-points): 4 s on 4 vCPUs (AMD EPYC).", "Our DFT code, r²SCAN DFPT Γ-point phonons, permittivity and Born charges with their ground state (2 atoms, 7×7×7 k-mesh, 9×9×9 k-mesh for the density and further k-points of its own for the field's response): 11 s on 4 vCPUs (AMD EPYC).", "pydefect, finite-size charge corrections, 9 runs: 2 to 3 s each on 4 vCPUs (AMD EPYC), summing to 24 s.", "Its runs, timed or not, include those on the perfect crystal, and any on an element, but not those behind its hull of competing phases."]}}